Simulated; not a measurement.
{"material": "amorphous Hf₀.₉Si₀.₁O₁.₄₅N₀.₃₆ on SiGe", "family": "amorphous insulators on silicon, germanium and other cubic channels", "design": {"channel": "SiGe", "host": "Hf", "guest": "Si", "share": 0.1, "nitrogen": 0.2}, "what": "one periodic stack of amorphous Hf₀.₉Si₀.₁O₁.₄₅N₀.₃₆ and SiGe(001), with two interfaces", "formula": "Hf38Ge44N18O73Si48", "method": "A stack is periodic, with two abrupt interfaces on SiGe(001), and has no native oxide, interlayer, hydrogen or fixed charge. The insulator has just enough extra anions to take the electrons of the faces' cut bonds. The channel is an unstrained, ordered cell of eight atoms, and not a random alloy. The insulator was melted and quenched between the faces by the learned potential PET-MAD, with every mass set to 25 u, under restraints that keep the channel whole, its back bonds free of anions, the anions apart and the film unpolarised. Then r²SCAN relaxed it for up to about eight steps at one k-point, with the channel's inner planes held, and lined up the two sides by the potentials at their atoms. The insulator's edges are medians over 6 cells of the glass alone, which PET-MAD quenched and r²SCAN relaxed. They are from PBE0 with 1/ε∞ of exact exchange, in one snapshot of PET-MAD's zero-point and 300 K vibrations. The channel's edges are HSE06's at r²SCAN's lattice, with the valence edge raised as spin–orbit coupling raises r²SCAN's. The code is our DFT code, but for the channel's lattice and spin–orbit shift and the glass's ε∞, which are VASP's.", "check_against_measurements": {"summary": "This method failed its check, against internal photoemission from one group on 12 channels and photoemission from seven groups on silicon. Between channels, a change in the insulator's conduction edge over the channel's valence edge was 0.68 eV off (root mean square), where 0.5 was allowed and predicting no change gives 0.70. A change of insulator was 0.69 eV off for electrons, against 0.64, and 0.87 for holes, against 0.92. Without silica, both were about twice as far off as predicting no change. Against internal photoemission, the conduction edges of insulators other than silica lay 0.5 eV too low on silicon, on average, and 0.5 eV too high on germanium. Barriers for holes were 0.7 eV too high on average, and Al₂O₃'s and HfO₂'s on silicon 0.9 to 2.3 eV too high. Nine of the alloy channels weren't compared, SiGe among them. The channel's gap, which the barrier for electrons subtracts, is unchecked, as are the density, the permittivity and the bonds.", "properties": {}}, "caveats": ["The potential feels no long-range field, and it sets where the ions near the interface end up, and so the interface's dipole. Melting eight pairs again in r²SCAN moved their mean barriers by up to 0.7 eV, and the standard errors leave that out.", "A stack has a gap if r²SCAN gives it over 0.3 eV at its one k-point. The others are averaged in, and the mean is unsound if they are the majority.", "By our own rule, a cell is partly crystallised if its cations' strongest Bragg peak is over half a perfect crystal's. Glassy ones have 0.15 to 0.4 of it, and some lie between.", "The hybrid's gaps of these glasses can miss those of real films by about 2 eV either way. Silica's is 9.9 eV against a measured 8.9 (Afanas'ev and Stesmans, 2000)."], "this_stack": {"electron_barrier_ev": 1.419, "hole_barrier_ev": 2.638, "r2scan_gap_at_one_k_point_ev": 1.143}, "mean_of_all_stacks": {"electron_barrier_ev": 1.6, "hole_barrier_ev": 2.46, "percent_with_a_gap": 90.0}, "partly_crystallised": false, "strongest_bragg_peak_of_the_cations": 0.216, "mean_atom_of_the_channel_faces": {"bonds_to_insulator_anions": 2.062, "bonds_to_insulator_cations": 0.062, "bonds_along_the_face": 0.0, "share_with_under_four_bonds": 0.0}, "largest_force_left_ev_angstrom": 0.067, "quench_ps": 13.8, "structure_from_learned_potential": {"lattice_angstrom": [[11.106, 0.0, 0.0], [0.0, 11.106, 0.0], [0.0, 0.0, 29.785]], "sites_fractional": [["Si", 0.0278, 0.0163, 0.4592], ["Ge", 0.2293, 0.2272, 0.468], ["Si", 0.0286, 0.5094, 0.4662], ["Ge", 0.2225, 0.744, 0.4729], ["Si", 0.5209, 0.0063, 0.4677], ["Ge", 0.7178, 0.2265, 0.4644], ["Si", 0.5245, 0.5022, 0.4724], ["Ge", 0.7243, 0.7284, 0.4723], ["Si", 0.1264, 0.3731, 0.4189], ["Ge", 0.3814, 0.1188, 0.4227], ["Si", 0.1248, 0.8722, 0.4156], ["Ge", 0.3786, 0.6225, 0.4289], ["Si", 0.614, 0.3723, 0.4189], ["Ge", 0.8781, 0.1262, 0.4203], ["Si", 0.621, 0.8689, 0.4208], ["Ge", 0.8846, 0.6286, 0.4249], ["Si", 0.0014, 0.2511, 0.3731], ["Ge", 0.2524, 0.0009, 0.3729], ["Si", 0.9995, 0.7478, 0.3727], ["Ge", 0.2531, 0.5031, 0.3754], ["Si", 0.4971, 0.2468, 0.3732], ["Ge", 0.7474, 0.9974, 0.3744], ["Si", 0.4982, 0.7449, 0.3756], ["Ge", 0.7501, 0.502, 0.3761], ["Si", 0.1223, 0.125, 0.3263], ["Ge", 0.3778, 0.375, 0.3263], ["Si", 0.1223, 0.625, 0.3263], ["Ge", 0.3778, 0.875, 0.3263], ["Si", 0.6223, 0.125, 0.3263], ["Ge", 0.8778, 0.375, 0.3263], ["Si", 0.6223, 0.625, 0.3263], ["Ge", 0.8778, 0.875, 0.3263], ["Si", 0.0027, 0.0, 0.2797], ["Ge", 0.2472, 0.25, 0.2797], ["Si", 0.0027, 0.5, 0.2797], ["Ge", 0.2472, 0.75, 0.2797], ["Si", 0.5027, 0.0, 0.2797], ["Ge", 0.7472, 0.25, 0.2797], ["Si", 0.5027, 0.5, 0.2797], ["Ge", 0.7472, 0.75, 0.2797], ["Si", 0.1223, 0.375, 0.233], ["Ge", 0.3778, 0.125, 0.233], ["Si", 0.1223, 0.875, 0.233], ["Ge", 0.3778, 0.625, 0.233], ["Si", 0.6223, 0.375, 0.233], ["Ge", 0.8778, 0.125, 0.233], ["Si", 0.6223, 0.875, 0.233], ["Ge", 0.8778, 0.625, 0.233], ["Si", 0.0027, 0.25, 0.1864], ["Ge", 0.2472, 0.0, 0.1864], ["Si", 0.0027, 0.75, 0.1864], ["Ge", 0.2472, 0.5, 0.1864], ["Si", 0.5027, 0.25, 0.1864], ["Ge", 0.7472, 0.0, 0.1864], ["Si", 0.5027, 0.75, 0.1864], ["Ge", 0.7472, 0.5, 0.1864], ["Si", 0.1223, 0.125, 0.1398], ["Ge", 0.3778, 0.375, 0.1398], ["Si", 0.1223, 0.625, 0.1398], ["Ge", 0.3778, 0.875, 0.1398], ["Si", 0.6223, 0.125, 0.1398], ["Ge", 0.8778, 0.375, 0.1398], ["Si", 0.6223, 0.625, 0.1398], ["Ge", 0.8778, 0.875, 0.1398], ["Si", 0.0033, 0.9947, 0.0934], ["Ge", 0.2499, 0.2488, 0.0925], ["Si", 0.0013, 0.5051, 0.0895], ["Ge", 0.2459, 0.7506, 0.0916], ["Si", 0.504, 0.0022, 0.0909], ["Ge", 0.745, 0.2526, 0.0905], ["Si", 0.5054, 0.4964, 0.0926], ["Ge", 0.7479, 0.7493, 0.0921], ["Si", 0.1272, 0.376, 0.0451], ["Ge", 0.3861, 0.1344, 0.0427], ["Si", 0.1083, 0.8625, 0.0437], ["Ge", 0.3819, 0.6252, 0.0478], ["Si", 0.6131, 0.3723, 0.0412], ["Ge", 0.8793, 0.1189, 0.0485], ["Si", 0.6288, 0.8772, 0.0444], ["Ge", 0.876, 0.6357, 0.04], ["Si", 0.008, 0.2383, 0.0037], ["Ge", 0.2171, 0.0181, 0.0054], ["Si", 0.9806, 0.7669, 0.9859], ["Ge", 0.2779, 0.484, 0.9974], ["Si", 0.4768, 0.2776, 0.9826], ["Ge", 0.7817, 0.9765, 0.9958], ["Si", 0.5117, 0.7417, 0.0018], ["Ge", 0.7171, 0.5309, 0.9948], ["Hf", 0.592, 0.5632, 0.5595], ["Hf", 0.4264, 0.8849, 0.7441], ["O", 0.7817, 0.7728, 0.6177], ["O", 0.7512, 0.0999, 0.7559], ["O", 0.1393, 0.2252, 0.795], ["O", 0.0207, 0.6945, 0.6673], ["O", 0.438, 0.2283, 0.7078], ["O", 0.3723, 0.224, 0.948], ["O", 0.1278, 0.5969, 0.4939], ["N", 0.0037, 0.85, 0.8724], ["O", 0.7008, 0.6825, 0.8265], ["O", 0.9125, 0.2927, 0.9679], ["O", 0.3974, 0.7197, 0.709], ["O", 0.1764, 0.3042, 0.8833], ["O", 0.1933, 0.6652, 0.8608], ["O", 0.9898, 0.0762, 0.7613], ["N", 0.729, 0.0277, 0.94], ["O", 0.3877, 0.234, 0.626], ["Hf", 0.7462, 0.1704, 0.8231], ["Si", 0.599, 0.0888, 0.9235], ["Hf", 0.7029, 0.4614, 0.6571], ["O", 0.9669, 0.2055, 0.6806], ["Hf", 0.9333, 0.0828, 0.6279], ["O", 0.3412, 0.0402, 0.7708], ["Hf", 0.3599, 0.5768, 0.7502], ["O", 0.5384, 0.5085, 0.6244], ["O", 0.6207, 0.106, 0.4816], ["O", 0.7379, 0.2897, 0.5181], ["O", 0.3021, 0.0782, 0.8633], ["O", 0.4761, 0.6976, 0.5694], ["Hf", 0.1699, 0.9239, 0.8668], ["O", 0.1091, 0.3909, 0.7019], ["Hf", 0.7291, 0.6429, 0.7592], ["O", 0.977, 0.9309, 0.4985], ["Si", 0.3767, 0.9059, 0.9335], ["Hf", 0.3666, 0.079, 0.6659], ["Hf", 0.0626, 0.896, 0.5553], ["O", 0.9194, 0.6533, 0.7639], ["N", 0.1577, 0.8811, 0.8007], ["Hf", 0.6048, 0.1755, 0.7206], ["N", 0.636, 0.9431, 0.593], ["O", 0.5302, 0.5277, 0.7648], ["N", 0.0059, 0.6726, 0.9402], ["Hf", 0.8577, 0.9617, 0.7362], ["O", 0.6811, 0.2983, 0.6829], ["O", 0.9442, 0.4305, 0.7541], ["O", 0.0933, 0.4569, 0.8279], ["Hf", 0.2334, 0.1601, 0.9202], ["O", 0.3437, 0.5263, 0.8203], ["N", 0.5285, 0.001, 0.6965], ["Hf", 0.3935, 0.6829, 0.8539], ["O", 0.6938, 0.3298, 0.8594], ["O", 0.0304, 0.5079, 0.5882], ["O", 0.1628, 0.6282, 0.7552], ["N", 0.0841, 0.976, 0.6186], ["Hf", 0.0901, 0.534, 0.897], ["O", 0.1236, 0.1091, 0.4833], ["Hf", 0.2882, 0.3298, 0.6888], ["O", 0.6902, 0.6026, 0.6959], ["O", 0.1953, 0.3425, 0.6233], ["Hf", 0.4416, 0.1139, 0.8225], ["O", 0.5958, 0.2278, 0.9483], ["Hf", 0.6611, 0.6476, 0.8984], ["Hf", 0.6656, 0.8596, 0.8243], ["Hf", 0.1597, 0.0111, 0.7512], ["O", 0.9414, 0.39, 0.8859], ["N", 0.7411, 0.4998, 0.9345], ["O", 0.4138, 0.7965, 0.9664], ["Hf", 0.4693, 0.8808, 0.5744], ["O", 0.7307, 0.4758, 0.7937], ["O", 0.588, 0.106, 0.8684], ["Hf", 0.2516, 0.3676, 0.8177], ["O", 0.4641, 0.9405, 0.5111], ["O", 0.2681, 0.2792, 0.5228], ["N", 0.9302, 0.246, 0.5933], ["O", 0.2404, 0.7202, 0.6245], ["Hf", 0.5596, 0.42, 0.8188], ["O", 0.2156, 0.1545, 0.6992], ["Hf", 0.0771, 0.7097, 0.8093], ["O", 0.3085, 0.5256, 0.5832], ["Hf", 0.4046, 0.6393, 0.6408], ["O", 0.7891, 0.9851, 0.839], ["O", 0.3323, 0.8417, 0.8861], ["O", 0.2153, 0.5124, 0.9437], ["Si", 0.9318, 0.7296, 0.894], ["O", 0.5483, 0.7829, 0.8762], ["O", 0.3622, 0.9783, 0.6114], ["Hf", 0.0209, 0.5598, 0.7159], ["O", 0.0124, 0.7371, 0.5773], ["Hf", 0.8859, 0.9831, 0.9015], ["O", 0.4881, 0.4432, 0.524], ["O", 0.2976, 0.3919, 0.7538], ["Hf", 0.3308, 0.3466, 0.5779], ["N", 0.2137, 0.7966, 0.5313], ["O", 0.2724, 0.9237, 0.7007], ["O", 0.3459, 0.5063, 0.683], ["Hf", 0.0178, 0.2363, 0.8552], ["O", 0.8112, 0.9923, 0.6723], ["N", 0.7279, 0.833, 0.7545], ["Hf", 0.9032, 0.6249, 0.6169], ["O", 0.0667, 0.0764, 0.8854], ["O", 0.4237, 0.4163, 0.9837], ["O", 0.8755, 0.9635, 0.5763], ["Hf", 0.0066, 0.2593, 0.7459], ["Hf", 0.8581, 0.3738, 0.5521], ["O", 0.5284, 0.5465, 0.8689], ["O", 0.5148, 0.784, 0.6433], ["Hf", 0.1353, 0.8432, 0.6614], ["Hf", 0.7871, 0.3288, 0.9204], ["O", 0.7494, 0.7912, 0.5289], ["O", 0.4145, 0.2949, 0.8351], ["O", 0.6074, 0.6614, 0.9706], ["N", 0.2459, 0.9767, 0.946], ["N", 0.9486, 0.62, 0.8551], ["Si", 0.7619, 0.8703, 0.5745], ["O", 0.5324, 0.9586, 0.7979], ["O", 0.5862, 0.2303, 0.787], ["N", 0.8973, 0.4867, 0.6645], ["O", 0.9567, 0.4285, 0.5017], ["N", 0.9146, 0.8994, 0.9681], ["Hf", 0.8959, 0.4612, 0.8186], ["Hf", 0.1691, 0.633, 0.5662], ["O", 0.858, 0.1679, 0.8841], ["O", 0.7916, 0.7799, 0.8998], ["N", 0.6319, 0.6014, 0.4914], ["O", 0.4863, 0.0018, 0.9351], ["O", 0.1172, 0.1544, 0.979], ["N", 0.7615, 0.5094, 0.5872], ["Hf", 0.0187, 0.3565, 0.6386], ["Hf", 0.6476, 0.8879, 0.6586], ["O", 0.4084, 0.7442, 0.7929], ["O", 0.0352, 0.9016, 0.7142], ["N", 0.8965, 0.2661, 0.805]]}, "structure_after_r2scan": {"lattice_angstrom": [[11.106, 0.0, 0.0], [0.0, 11.106, 0.0], [0.0, 0.0, 29.785]], "sites_fractional": [["Si", 0.0277, 0.0178, 0.4593], ["Ge", 0.2295, 0.2305, 0.468], ["Si", 0.0293, 0.5108, 0.4655], ["Ge", 0.223, 0.7461, 0.473], ["Si", 0.5219, 0.0077, 0.4669], ["Ge", 0.7175, 0.2269, 0.4642], ["Si", 0.5244, 0.5035, 0.4717], ["Ge", 0.7237, 0.7288, 0.4713], ["Si", 0.1268, 0.3737, 0.4187], ["Ge", 0.381, 0.1218, 0.4232], ["Si", 0.124, 0.8731, 0.4158], ["Ge", 0.378, 0.624, 0.4291], ["Si", 0.6142, 0.3717, 0.4189], ["Ge", 0.8774, 0.1278, 0.421], ["Si", 0.6213, 0.8689, 0.4206], ["Ge", 0.8847, 0.6308, 0.4251], ["Si", 0.0008, 0.251, 0.373], ["Ge", 0.2528, 0.0012, 0.3729], ["Si", 0.9996, 0.7489, 0.3724], ["Ge", 0.2531, 0.5035, 0.3749], ["Si", 0.4973, 0.2473, 0.3727], ["Ge", 0.748, 0.9977, 0.3742], ["Si", 0.4981, 0.7457, 0.3751], ["Ge", 0.7502, 0.5018, 0.3759], ["Si", 0.1223, 0.125, 0.3263], ["Ge", 0.3778, 0.375, 0.3263], ["Si", 0.1223, 0.625, 0.3263], ["Ge", 0.3778, 0.875, 0.3263], ["Si", 0.6223, 0.125, 0.3263], ["Ge", 0.8778, 0.375, 0.3263], ["Si", 0.6223, 0.625, 0.3263], ["Ge", 0.8778, 0.875, 0.3263], ["Si", 0.0027, 0.0, 0.2797], ["Ge", 0.2472, 0.25, 0.2797], ["Si", 0.0027, 0.5, 0.2797], ["Ge", 0.2472, 0.75, 0.2797], ["Si", 0.5027, 0.0, 0.2797], ["Ge", 0.7472, 0.25, 0.2797], ["Si", 0.5027, 0.5, 0.2797], ["Ge", 0.7472, 0.75, 0.2797], ["Si", 0.1223, 0.375, 0.233], ["Ge", 0.3778, 0.125, 0.233], ["Si", 0.1223, 0.875, 0.233], ["Ge", 0.3778, 0.625, 0.233], ["Si", 0.6223, 0.375, 0.233], ["Ge", 0.8778, 0.125, 0.233], ["Si", 0.6223, 0.875, 0.233], ["Ge", 0.8778, 0.625, 0.233], ["Si", 0.0027, 0.25, 0.1864], ["Ge", 0.2472, 0.0, 0.1864], ["Si", 0.0027, 0.75, 0.1864], ["Ge", 0.2472, 0.5, 0.1864], ["Si", 0.5027, 0.25, 0.1864], ["Ge", 0.7472, 0.0, 0.1864], ["Si", 0.5027, 0.75, 0.1864], ["Ge", 0.7472, 0.5, 0.1864], ["Si", 0.1223, 0.125, 0.1398], ["Ge", 0.3778, 0.375, 0.1398], ["Si", 0.1223, 0.625, 0.1398], ["Ge", 0.3778, 0.875, 0.1398], ["Si", 0.6223, 0.125, 0.1398], ["Ge", 0.8778, 0.375, 0.1398], ["Si", 0.6223, 0.625, 0.1398], ["Ge", 0.8778, 0.875, 0.1398], ["Si", 0.0014, 0.995, 0.0935], ["Ge", 0.2486, 0.2496, 0.0925], ["Si", 0.9996, 0.506, 0.0901], ["Ge", 0.2451, 0.7525, 0.0924], ["Si", 0.5019, 0.0042, 0.0913], ["Ge", 0.745, 0.2534, 0.0911], ["Si", 0.5035, 0.4968, 0.093], ["Ge", 0.7466, 0.7503, 0.0927], ["Si", 0.1243, 0.3774, 0.0455], ["Ge", 0.3841, 0.1345, 0.0421], ["Si", 0.1078, 0.8626, 0.0436], ["Ge", 0.3787, 0.6257, 0.0486], ["Si", 0.6116, 0.3715, 0.0416], ["Ge", 0.8769, 0.1191, 0.0483], ["Si", 0.6265, 0.8786, 0.0452], ["Ge", 0.8741, 0.6363, 0.0405], ["Si", 0.0064, 0.2394, 0.0043], ["Ge", 0.2163, 0.0189, 0.0058], ["Si", 0.9784, 0.7666, 0.9872], ["Ge", 0.2749, 0.4844, 0.9985], ["Si", 0.4756, 0.2775, 0.9853], ["Ge", 0.7795, 0.9754, 0.9965], ["Si", 0.5089, 0.7426, 0.0036], ["Ge", 0.7143, 0.5309, 0.9962], ["Hf", 0.5931, 0.5653, 0.5588], ["Hf", 0.4254, 0.8842, 0.7456], ["O", 0.7798, 0.7719, 0.6168], ["O", 0.7482, 0.0952, 0.7571], ["O", 0.138, 0.2241, 0.7951], ["O", 0.0164, 0.6916, 0.6686], ["O", 0.4374, 0.2258, 0.7084], ["O", 0.3723, 0.2258, 0.9488], ["O", 0.1289, 0.5976, 0.4934], ["N", 0.0041, 0.852, 0.8757], ["O", 0.6975, 0.6761, 0.829], ["O", 0.9113, 0.2923, 0.9678], ["O", 0.3952, 0.7201, 0.7096], ["O", 0.1738, 0.3087, 0.8841], ["O", 0.1929, 0.6602, 0.8608], ["O", 0.9864, 0.0741, 0.7613], ["N", 0.7285, 0.0283, 0.9407], ["O", 0.3861, 0.2346, 0.6274], ["Hf", 0.7445, 0.1701, 0.8236], ["Si", 0.5973, 0.0883, 0.9249], ["Hf", 0.7032, 0.4562, 0.6557], ["O", 0.9656, 0.2035, 0.6805], ["Hf", 0.9302, 0.0815, 0.6287], ["O", 0.3407, 0.0384, 0.7719], ["Hf", 0.3556, 0.5787, 0.7506], ["O", 0.5372, 0.5055, 0.6227], ["O", 0.6225, 0.1055, 0.4821], ["O", 0.7409, 0.291, 0.5177], ["O", 0.3024, 0.0797, 0.8646], ["O", 0.4755, 0.6986, 0.569], ["Hf", 0.1681, 0.9277, 0.8693], ["O", 0.1087, 0.3907, 0.7027], ["Hf", 0.708, 0.6326, 0.7608], ["O", 0.9787, 0.9353, 0.4999], ["Si", 0.3747, 0.9059, 0.9346], ["Hf", 0.3647, 0.0773, 0.6669], ["Hf", 0.0625, 0.897, 0.5562], ["O", 0.915, 0.6368, 0.7678], ["N", 0.1564, 0.8814, 0.8028], ["Hf", 0.6036, 0.1729, 0.7213], ["N", 0.6332, 0.9419, 0.5924], ["O", 0.5322, 0.5404, 0.7675], ["N", 0.0017, 0.6709, 0.9416], ["Hf", 0.8548, 0.9568, 0.7375], ["O", 0.6795, 0.2944, 0.6827], ["O", 0.9324, 0.4221, 0.7509], ["O", 0.0894, 0.4541, 0.8262], ["Hf", 0.2333, 0.1652, 0.9211], ["O", 0.3456, 0.5223, 0.8208], ["N", 0.527, 0.9987, 0.6974], ["Hf", 0.3902, 0.6808, 0.8549], ["O", 0.6839, 0.3271, 0.8616], ["O", 0.0288, 0.5068, 0.5876], ["O", 0.1612, 0.6276, 0.7553], ["N", 0.0817, 0.9741, 0.6208], ["Hf", 0.086, 0.5332, 0.898], ["O", 0.1248, 0.1112, 0.4824], ["Hf", 0.2888, 0.329, 0.689], ["O", 0.6899, 0.5946, 0.6956], ["O", 0.1965, 0.3456, 0.6237], ["Hf", 0.4416, 0.1105, 0.8237], ["O", 0.5943, 0.2262, 0.95], ["Hf", 0.6579, 0.6454, 0.8999], ["Hf", 0.6677, 0.8552, 0.8267], ["Hf", 0.1576, 0.0089, 0.7529], ["O", 0.9353, 0.3939, 0.8854], ["N", 0.7391, 0.5003, 0.9361], ["O", 0.41, 0.798, 0.9686], ["Hf", 0.4657, 0.8811, 0.5731], ["O", 0.7253, 0.4683, 0.7957], ["O", 0.5863, 0.1031, 0.8698], ["Hf", 0.2498, 0.3661, 0.8176], ["O", 0.4635, 0.9429, 0.5104], ["O", 0.2676, 0.2805, 0.5236], ["N", 0.9291, 0.2449, 0.5937], ["O", 0.2377, 0.7189, 0.6251], ["Hf", 0.5544, 0.4181, 0.8212], ["O", 0.2136, 0.1555, 0.7003], ["Hf", 0.0769, 0.71, 0.8101], ["O", 0.3073, 0.5264, 0.5832], ["Hf", 0.4024, 0.6376, 0.6403], ["O", 0.7901, 0.9842, 0.8397], ["O", 0.3293, 0.8398, 0.8877], ["O", 0.211, 0.5116, 0.9448], ["Si", 0.9299, 0.7302, 0.8952], ["O", 0.5443, 0.7802, 0.8776], ["O", 0.3626, 0.9783, 0.6119], ["Hf", 0.0146, 0.5555, 0.7169], ["O", 0.0126, 0.7376, 0.5778], ["Hf", 0.886, 0.9856, 0.9025], ["O", 0.4888, 0.4451, 0.5231], ["O", 0.2997, 0.3918, 0.7541], ["Hf", 0.3325, 0.3472, 0.5785], ["N", 0.2133, 0.7973, 0.5318], ["O", 0.2694, 0.9229, 0.702], ["O", 0.3489, 0.5061, 0.6839], ["Hf", 0.0134, 0.2407, 0.8561], ["O", 0.8085, 0.9889, 0.6737], ["N", 0.7258, 0.8252, 0.7573], ["Hf", 0.9027, 0.6242, 0.6166], ["O", 0.0652, 0.0799, 0.8863], ["O", 0.4196, 0.4165, 0.9854], ["O", 0.8739, 0.9628, 0.577], ["Hf", 0.0051, 0.256, 0.7459], ["Hf", 0.8607, 0.3745, 0.5518], ["O", 0.5251, 0.5443, 0.8709], ["O", 0.5131, 0.7811, 0.6437], ["Hf", 0.132, 0.8404, 0.6632], ["Hf", 0.7825, 0.3293, 0.9212], ["O", 0.75, 0.7901, 0.5285], ["O", 0.4114, 0.2919, 0.8356], ["O", 0.6044, 0.6612, 0.9728], ["N", 0.2443, 0.9792, 0.9461], ["N", 0.9492, 0.6227, 0.8559], ["Si", 0.7602, 0.8702, 0.5739], ["O", 0.5312, 0.9523, 0.8002], ["O", 0.5834, 0.2278, 0.7877], ["N", 0.8974, 0.4835, 0.6635], ["O", 0.9586, 0.43, 0.5014], ["N", 0.9107, 0.8978, 0.9691], ["Hf", 0.8964, 0.4682, 0.8159], ["Hf", 0.1675, 0.6318, 0.566], ["O", 0.855, 0.1702, 0.8845], ["O", 0.7887, 0.7799, 0.8991], ["N", 0.6321, 0.6016, 0.4904], ["O", 0.4851, 0.0008, 0.9371], ["O", 0.1165, 0.1564, 0.9798], ["N", 0.7618, 0.5089, 0.5867], ["Hf", 0.0189, 0.3541, 0.6388], ["Hf", 0.6447, 0.8864, 0.6576], ["O", 0.4007, 0.7435, 0.7941], ["O", 0.0329, 0.8956, 0.7168], ["N", 0.8944, 0.2661, 0.8054]]}, "definitions": "The barrier for holes is the channel's valence edge less the insulator's, and that for electrons is the insulator's conduction edge less the channel's. By our own rule, the glass's valence edge passes over one filled level for every 20 anions, which in oxides usually puts it 0.2 to 0.7 eV under the highest, and with nitrogen can put it further. Its conduction edge passes over up to as many empty levels that are spread over fewer than ten atoms.", "run_times": ["r²SCAN and HSE06 on the channel's crystal in our DFT code (8 atoms): 40 s on 16 vCPUs (AMD EPYC).", "melt, quench and vibrations of the glass with PET-MAD, 6 runs (107 atoms): 871 to 2,624 s each on 4 vCPUs (AMD EPYC, Intel Xeon).", "r²SCAN relaxation of the glass in our DFT code, 6 runs (107 atoms): 244 to 1,054 s each on 16 vCPUs (AMD EPYC, Intel Xeon).", "levels of the glass in our DFT code, once with HSE06 and twice with dielectric-dependent PBE0, 6 runs (107 atoms): 476 to 722 s each on 16 vCPUs (AMD EPYC, Intel Xeon).", "melt and quench of the insulator on the channel with PET-MAD, 10 runs (221 atoms): 523 to 1,622 s each on 16 vCPUs (AMD EPYC, Intel Xeon).", "r²SCAN relaxation of the stack in our DFT code, 10 runs (221 atoms): 189 to 489 s each on 16 vCPUs (AMD EPYC)."]}